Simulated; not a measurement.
{"formula": "Na2S4O6·2H2O", "space_group": "C2", "property": "Raman spectrum", "method": {"name": "harmonic modes at Γ, from force constants, Born charges and Raman tensors by perturbation theory in r²SCAN, with Placzek's formula for a powder's areas at 532 nm and 300 K, off resonance", "program": "The DFT code, with our own scripts for the modes, their symmetries and their areas", "known_error": "In our tests on 40 insulators, half of 110 measured Raman lines were met within 1.4%, and nine in ten within 7%; the line of largest area was the one that is measured strongest in 8 of 10 crystals (whose spectra we took from memory), and no efficiency was set against a measured one."}, "notes": ["Strongest means of largest area. Widths aren't calculated, and a narrow line may stand taller.", "Only a few kinds of bond are examined in naming a mode's motion, so it may also stretch others.", "The remaining notes are on the crystal's structure and ground state.", "The gap in r²SCAN is typically 20 to 30% too narrow, by our tests."], "caution": "Some of these results are doubtful; see the notes after them.", "structure": {"cell": {"a": 14.514, "b": 6.331, "c": 5.42, "beta": 105.7}, "sites": [["Na", "4c", 0.2278, 0, 0.4784], ["H", "4c", 0.086, 0.6464, 0.258], ["H", "4c", 0.0975, 0.6559, 0.5519], ["S", "4c", 0.0234, 0.085, 0.8414], ["S", "4c", 0.1343, 0.3193, 0.9168], ["O", "4c", 0.0892, 0.5271, 0.8836], ["O", "4c", 0.1245, 0.7058, 0.4171], ["O", "4c", 0.1813, 0.2672, 0.7183], ["O", "4c", 0.193, 0.2801, 0.1767]], "relaxed_in": "r²SCAN", "starting_structure": "a calculated one from the Materials Project"}, "values": {"lines_allowed_by_symmetry": 51, "strongest_line_cm-1": 380, "strongest_line_percent_of_area": 10, "strongest_line_efficiency_1e-9_per_cm_per_sr": 65, "total_efficiency_1e-9_per_cm_per_sr": 680, "lines": [{"frequency_cm-1": 64, "symmetry": "B", "area_percent_of_strongest": 34, "kinetic_energy_and_motion": "S 66%, O 31%"}, {"frequency_cm-1": 79, "symmetry": "A", "area_percent_of_strongest": 18, "kinetic_energy_and_motion": "O 82%"}, {"frequency_cm-1": 88, "symmetry": "B", "area_percent_of_strongest": 5, "kinetic_energy_and_motion": "O 74%"}, {"frequency_cm-1": 91, "symmetry": "A", "area_percent_of_strongest": 47, "kinetic_energy_and_motion": "O 65%, S 27%; bends S₄O₆ groups"}, {"frequency_cm-1": 97, "symmetry": "B", "area_percent_of_strongest": 3, "kinetic_energy_and_motion": "O 83%"}, {"frequency_cm-1": 105, "symmetry": "A", "area_percent_of_strongest": 15, "kinetic_energy_and_motion": "O 68%; shifts H₂O groups"}, {"frequency_cm-1": 111, "symmetry": "B", "area_percent_of_strongest": 26, "kinetic_energy_and_motion": "O 61%, S 32%; turns S₄O₆ groups"}, {"frequency_cm-1": 119, "symmetry": "A", "area_percent_of_strongest": 33, "kinetic_energy_and_motion": "O 52%, S 31%, Na 15%; bends S₄O₆ groups"}, {"frequency_cm-1": 125, "symmetry": "A", "area_percent_of_strongest": 15, "kinetic_energy_and_motion": "Na 48%, O 40%"}, {"frequency_cm-1": 130, "symmetry": "B", "area_percent_of_strongest": 5, "kinetic_energy_and_motion": "O 49%, Na 30%"}, {"frequency_cm-1": 138, "symmetry": "A", "area_percent_of_strongest": 68, "kinetic_energy_and_motion": "Na 36%, O 36%, S 27%; bends S₄O₆ groups"}, {"frequency_cm-1": 147, "symmetry": "B", "area_percent_of_strongest": 50, "kinetic_energy_and_motion": "O 51%, S 46%; bends S₄O₆ groups"}, {"frequency_cm-1": 171, "symmetry": "A", "area_percent_of_strongest": 44, "kinetic_energy_and_motion": "Na 57%, O 28%, S 15%"}, {"frequency_cm-1": 183, "symmetry": "B", "area_percent_of_strongest": 3, "kinetic_energy_and_motion": "O 85%; shifts H₂O groups"}, {"frequency_cm-1": 187, "symmetry": "B", "area_percent_of_strongest": 1, "kinetic_energy_and_motion": "Na 67%, O 26%"}, {"frequency_cm-1": 191, "symmetry": "A", "area_percent_of_strongest": 3, "kinetic_energy_and_motion": "O 73%, Na 19%; shifts H₂O groups"}, {"frequency_cm-1": 201, "symmetry": "A", "area_percent_of_strongest": 9, "kinetic_energy_and_motion": "Na 45%, O 38%, S 16%"}, {"frequency_cm-1": 216, "symmetry": "B", "area_percent_of_strongest": "<1", "kinetic_energy_and_motion": "Na 73%, O 22%"}, {"frequency_cm-1": 237, "symmetry": "A", "area_percent_of_strongest": 5, "kinetic_energy_and_motion": "O 50%, Na 41%"}, {"frequency_cm-1": 267, "symmetry": "A", "area_percent_of_strongest": 87, "kinetic_energy_and_motion": "O 77%, S 17%; bends S₄O₆ groups"}, {"frequency_cm-1": 277, "symmetry": "B", "area_percent_of_strongest": "<1", "kinetic_energy_and_motion": "Na 64%, O 30%"}, {"frequency_cm-1": 291, "symmetry": "B", "area_percent_of_strongest": 3, "kinetic_energy_and_motion": "O 71%, S 23%; bends S₄O₆ groups"}, {"frequency_cm-1": 306, "symmetry": "A", "area_percent_of_strongest": 51, "kinetic_energy_and_motion": "O 69%, S 30%; bends S₄O₆ groups"}, {"frequency_cm-1": 306, "symmetry": "B", "area_percent_of_strongest": 23, "kinetic_energy_and_motion": "O 56%, S 42%; bends S₄O₆ groups"}, {"frequency_cm-1": 380, "symmetry": "A", "area_percent_of_strongest": 100, "kinetic_energy_and_motion": "S 63%, O 36%; bends S₄O₆ groups"}, {"frequency_cm-1": 381, "symmetry": "B", "area_percent_of_strongest": 51, "kinetic_energy_and_motion": "S 65%, O 35%; bends S₄O₆ groups"}, {"frequency_cm-1": 442, "symmetry": "A", "area_percent_of_strongest": 4, "kinetic_energy_and_motion": "H 82%, O 17%; turns H₂O groups"}, {"frequency_cm-1": 445, "symmetry": "B", "area_percent_of_strongest": "<1", "kinetic_energy_and_motion": "H 77%, O 18%; turns H₂O groups"}, {"frequency_cm-1": 497, "symmetry": "B", "area_percent_of_strongest": 5, "kinetic_energy_and_motion": "O 55%, H 31%; bends S₄O₆ groups"}, {"frequency_cm-1": 517, "symmetry": "A", "area_percent_of_strongest": 33, "kinetic_energy_and_motion": "O 50%, S 39%; bends S₄O₆ groups"}, {"frequency_cm-1": 518, "symmetry": "A", "area_percent_of_strongest": 7, "kinetic_energy_and_motion": "O 77%, S 19%; bends S₄O₆ groups"}, {"frequency_cm-1": 520, "symmetry": "B", "area_percent_of_strongest": 6, "kinetic_energy_and_motion": "O 59%, H 22%, S 18%; bends S₄O₆ groups"}, {"frequency_cm-1": 537, "symmetry": "A", "area_percent_of_strongest": 68, "kinetic_energy_and_motion": "S 78%, O 17%; stretches S–S"}, {"frequency_cm-1": 542, "symmetry": "B", "area_percent_of_strongest": "<1", "kinetic_energy_and_motion": "H 44%, O 35%, S 21%"}, {"frequency_cm-1": 581, "symmetry": "A", "area_percent_of_strongest": 13, "kinetic_energy_and_motion": "H 68%, O 16%, S 15%; turns H₂O groups"}, {"frequency_cm-1": 617, "symmetry": "B", "area_percent_of_strongest": 2, "kinetic_energy_and_motion": "S 34%, H 34%, O 31%"}, {"frequency_cm-1": 625, "symmetry": "B", "area_percent_of_strongest": 3, "kinetic_energy_and_motion": "H 66%, O 22%; turns H₂O groups"}, {"frequency_cm-1": 633, "symmetry": "A", "area_percent_of_strongest": 13, "kinetic_energy_and_motion": "H 51%, O 26%, S 24%"}, {"frequency_cm-1": 672, "symmetry": "A", "area_percent_of_strongest": 3, "kinetic_energy_and_motion": "H 57%, O 22%, S 20%; turns H₂O groups"}, {"frequency_cm-1": 1024, "symmetry": "B", "area_percent_of_strongest": 2, "kinetic_energy_and_motion": "O 91%; stretches S–O symmetrically"}, {"frequency_cm-1": 1051, "symmetry": "A", "area_percent_of_strongest": 83, "kinetic_energy_and_motion": "O 88%; stretches S–O symmetrically"}, {"frequency_cm-1": 1217, "symmetry": "B", "area_percent_of_strongest": 3, "kinetic_energy_and_motion": "O 56%, S 43%; stretches S–O antisymmetrically"}, {"frequency_cm-1": 1220, "symmetry": "A", "area_percent_of_strongest": 14, "kinetic_energy_and_motion": "O 56%, S 43%; stretches S–O antisymmetrically"}, {"frequency_cm-1": 1235, "symmetry": "B", "area_percent_of_strongest": 2, "kinetic_energy_and_motion": "O 56%, S 44%; stretches S–O antisymmetrically"}, {"frequency_cm-1": 1236, "symmetry": "A", "area_percent_of_strongest": 11, "kinetic_energy_and_motion": "O 56%, S 44%; stretches S–O antisymmetrically"}, {"frequency_cm-1": 1617, "symmetry": "B", "area_percent_of_strongest": "<1", "kinetic_energy_and_motion": "H 92%; bends H₂O groups"}, {"frequency_cm-1": 1624, "symmetry": "A", "area_percent_of_strongest": 2, "kinetic_energy_and_motion": "H 93%; bends H₂O groups"}, {"frequency_cm-1": 3631, "symmetry": "A", "area_percent_of_strongest": 44, "kinetic_energy_and_motion": "H 96%; stretches O–H"}, {"frequency_cm-1": 3634, "symmetry": "B", "area_percent_of_strongest": 11, "kinetic_energy_and_motion": "H 96%; stretches O–H symmetrically"}, {"frequency_cm-1": 3724, "symmetry": "B", "area_percent_of_strongest": 9, "kinetic_energy_and_motion": "H 93%; stretches O–H antisymmetrically"}, {"frequency_cm-1": 3729, "symmetry": "A", "area_percent_of_strongest": 8, "kinetic_energy_and_motion": "H 93%; stretches O–H antisymmetrically"}], "optical_modes_by_where_symmetry_allows_them": {"Raman and infrared": "26A + 25B"}, "mean_electronic_permittivity": 2.54}, "ground_state": {"method": "r²SCAN", "program": "dft", "energy_above_hull_meV_per_atom": 40, "magnetic_order": "none"}, "notes_on_the_results": {"notes": ["The line at 267 cm⁻¹ is 87% as strong as the strongest, so a small error could make them change places.", "A spectrum might not resolve the strongest and the line at 380.7 cm⁻¹. As one line, they would have an efficiency of 98.6 × 10⁻⁹ per cm and steradian, but only vibrations that symmetry makes equal count as one line here.", "In the vibration at 380 cm⁻¹, with the largest move of an atom taken as 0.1 Å, the first-order changes of length include −0.03 to +0.11 Å for S–S (2.01 to 2.15 Å long, and changing most at 2.15) and −0.09 to +0.06 Å for Na–O (2.34 to 2.44 Å long, and changing most at 2.36).", "For the three strongest lines, the sites with at least 15% of the kinetic energy are: S1 (59%) and O4 (28%) in the A line at 380 cm⁻¹; O3 (65%) in the A line at 267 cm⁻¹; O1 (32%), O3 (30%) and O4 (26%) in the A line at 1051 cm⁻¹. An element's sites are numbered in the structure's order.", "Polar modes are given at their transverse frequencies, with only the Raman area that is scattered within about 15 cm⁻¹ of those. Their longitudinal and oblique waves scatter at other frequencies, up to 3737 cm⁻¹, and are left out of the lines, the total and the shares.", "A separate calculation of its harmonic spectrum, by frozen waves, found no imaginary mode at its own wavevectors."]}, "run_times": {"this_property": ["r²SCAN DFPT Γ-point phonons, permittivity and Born charges with their ground state (18 atoms, 48 k-points, further k-points of its own for the field's response): 43 s on 16 vCPUs (AMD EPYC).", "r²SCAN DFPT Raman tensors and χ⁽²⁾ with their ground state (18 atoms, 3×3×3 k-mesh, 150-point k-mesh for the density and further k-points of its own for the field's response): 1.9 min on 16 vCPUs (AMD EPYC).", "Together these used 41 vCPU-minutes."]}}